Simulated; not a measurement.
{"fragment": "O", "formula": "O", "face": "θ-CuAl₂(001)", "about": "Part of a network of reactions for the thermal atomic layer deposition of CuAl2 on itself. The slab was cut from the crystal at rev-vdW-DF2's lattice (a = 6.044, c = 4.870 Å), and is 7.1 Å thick, with its lowest 55% of atoms held and Al outermost. In rev-vdW-DF2 it had the lowest surface energy of 29 endings of 9 low-index faces that aren't polar, each in its smallest cell, at chemical potentials midway between those of the film's equilibria with its two neighbouring solids. In rev-vdW-DF2's tests of this slab with Cl, CO and an adatom, a finer k-mesh than the energies' moved an energy of adsorption by up to 0.07 eV (5.8%), a wider cell (where the site was the same) by 0.02 eV (1.8%), and more held layers by 0.10 eV (8.0%), where the percentages are of those energies' mean size. The film is taken to be this form of the crystal, though it may grow in another, or be amorphous.", "method": "Plane-wave PAW DFT. rev-vdW-DF2 made the structures and vibrations, from starts that learned potentials proposed, and r²SCAN+rVV10, optB88-vdW and RPBE are single points on those structures. optB88-vdW is close kin to rev-vdW-DF2, so their agreement shows little, and RPBE has no dispersion, so it binds large fragments too weakly. A star marks what is adsorbed. Each fragment is alone in its cell on a clean face, where a film that grows is crowded and rough. Energies are electronic, with no zero-point energy unless they say so. The slab is Al64Cu24, with its lowest 48 atoms held, in a cell of 1.46 nm² by 22.5 Å, with a dipole correction. Its k-mesh is 3×3 for structures and 3×3 for energies, which are extrapolated from a Gaussian smearing of 0.2 eV. Each energy had a search for lower electronic states. rev-vdW-DF2's also tested for a magnet, and the other methods have spin only where it found one. Free molecules and solids were relaxed in rev-vdW-DF2 too, in cells and meshes of their own, and each method has one cutoff for them and the slab. Atoms count as bonded within 1.22 times the sum of their covalent radii plus 0.1 Å, and hollows of different stacking aren't told apart. Wavenumbers are with the slab held still, so by the reduced mass the stretch of a bond to one of its atoms is too low, by up to about half where that atom is much the lighter.", "search": "The learned potential PET-MAD relaxed 32 starts, which were made by docking it at random sites. Another learned potential relaxed 48 more starts. DFT relaxed 2 of the proposed structures.", "known_errors": ["Against 9 binding energies of H, O and small molecules on Ru, Rh and Ir, derived from measurements, the mean absolute error was 0.33 eV (29% of the mean size) in rev-vdW-DF2, 0.49 (43%) in r²SCAN+rVV10, 0.33 (29%) in optB88-vdW and 0.29 (25%) in RPBE. In rev-vdW-DF2, all of them were too strong. RPBE's error is mostly that of NH₃ and two alkanes, which it binds too weakly or not at all. In rev-vdW-DF2, 7 differences between them of over 0.2 eV (0.61 on average) were 25% off, and 100% had the right sign. So rev-vdW-DF2 missed our pass mark (0.2 eV and 25%, with differences under 50% off and 85% right in sign). Trends between faces are barely tested. No measured case had a halogen, a precursor or a large ligand, or was on Mo or a compound.", "A random 75 early fragments were searched again, about three times as hard and from another seed. In rev-vdW-DF2 that found a state over 0.1 eV lower (3% of a mean formation energy) in 6 of them, by at most 0.8 eV. The larger ones among them had had about 50 to 65 starts on PET-MAD, where later ones have 112."], "formation_energy_eV": {"reaction": "H2O(g) → O* + H2(g)", "rev-vdW-DF2": -2.11, "r²SCAN+rVV10": -2.21, "optB88-vdW": -2.29, "RPBE": -1.74, "range": "0.55 eV, 26% of their mean size (0.18 eV without RPBE)", "signs": "agree"}, "in_rev-vdW-DF2": {"bonded": "O to 3 Al", "bonds_to_the_slab_Å": {"O1–Al(s)": [1.84, 1.84, 1.96]}, "bader_charge_e": -1.77, "work_function_eV": {"clean": 4.06, "with_it": 4.05}, "largest_move_of_a_slab_atom_Å": 0.54, "wavenumbers_cm-1": "314 423 463", "poses_and_their_eV_above_it_on_the_structures_mesh": [["O to 3 Al", 0.0], ["O to 2 Al", 0.15]], "structure_Å": "O1 0.00 0.00 0.97; Al(s) 0.59 -1.47 0.04; Al(s) 1.29 1.29 0.23; Al(s) -1.48 0.60 0.04"}, "run_times": ["a search for a fragment's poses with the learned potential PET-MAD (89 atoms): 74 s on 16 vCPUs (AMD EPYC).", "relaxations with a learned potential, and not DFT (89 atoms): 5 s on one shared H100.", "rev-vdW-DF2 relaxation of a slab, 3 runs (88 to 89 atoms): 45 to 67 s each on 16 vCPUs (AMD EPYC).", "rev-vdW-DF2 single point on a slab, with a search for lower electronic states, 3 runs (88 to 89 atoms): 23 to 221 s each on 16 vCPUs (AMD EPYC).", "r²SCAN+rVV10 single point on a slab, with a search for lower electronic states, 2 runs (88 to 89 atoms): 96 to 137 s each on 16 vCPUs (AMD EPYC).", "optB88-vdW single point on a slab, with a search for lower electronic states, 2 runs (88 to 89 atoms): 29 to 42 s each on 16 vCPUs (AMD EPYC).", "RPBE single point on a slab, with a search for lower electronic states, 2 runs (88 to 89 atoms): 28 to 33 s each on 16 vCPUs (AMD EPYC).", "rev-vdW-DF2 force constants of an adsorbate by finite differences in the DFT code (89 atoms): 123 s on 16 vCPUs (AMD EPYC)."]}